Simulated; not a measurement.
{"formula": "Ba2SnO4", "space_group": "I4/mmm", "property": "Bader charges", "method": {"name": "r²SCAN, with Bader's analysis of the density", "program": "our DFT code", "known_error": "In our tests on over 100 crystals, our DFT code's and VASP's mean charges of an element differed by 0.01 e in the median, and by about 0.3 e at most, in perchlorates, where our DFT code's match a calculation with all the electrons."}, "notes": ["A Bader charge is not an oxidation state: in a salt it's usually smaller, and in an alloy it also counts how the atoms share the space.", "Our own script averages the atoms' charges, and gives any maximum of the density on a bond between two like atoms of a non-metal or metalloid to those atoms.", "The values leave out spin–orbit coupling.", "The remaining notes are on the crystal's structure and ground state.", "The gap in r²SCAN is typically 20 to 30% too narrow, by our tests."], "values": {"mean_charges_e": {"Ba": 1.55, "Sn": 2.52, "O": -1.41}, "mean_basin_volumes_Å3": {"Ba": 23.8, "Sn": 9.7, "O": 14.5}}, "structure": {"cell": {"a": 4.159, "c": 13.311}, "sites": [["Ba", "4e", 0, 0, 0.3538], ["Sn", "2a", 0, 0, 0], ["O", "4c", 0, 0.5, 0], ["O", "4e", 0, 0, 0.1552]], "relaxed_in": "r²SCAN", "starting_structure": "a measured one from the Crystallography Open Database"}, "ground_state": {"method": "r²SCAN", "program": "our DFT code", "energy_above_hull_meV_per_atom": 0, "magnetic_order": "none"}, "run_times": {"this_property": ["Our DFT code, r²SCAN single point with Bader charges (7 atoms, 400 k-points): 11 s on 4 vCPUs (Intel Xeon)."]}}